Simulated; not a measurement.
{"property": "core-level binding energies and their shifts (XPS)", "surface": "bare Ru(0001)", "species": "What this step leaves on the surface.", "step": "Further dissociation, on bare Ru(0001): first TiCl₄ dissociates at its bond to Cl; and in this step the fragment gives Cl to the face", "equation": "TiCl₃* → TiCl₂* + Cl*", "notation": "A star marks what is bound to the surface.", "molecules": ["TiCl₄, titanium tetrachloride"], "structure_from": "r²SCAN+rVV10 in our DFT code relaxed it, after a search with a learned potential. Nothing here shows that the step occurs, and the product may have lower forms.", "series": ["Core levels after a step on several surfaces: first TiCl₄ dissociates at its bond to Cl; and in this step the fragment gives Cl to the face, changing the surface", "Core levels after a step on bare Ru(0001): first TiL₄ dissociates at its bond to L; and in this step the fragment gives L to the face, changing the ligand L", "Core levels after a step on bare Ru(0001): TiCl₄ loses one Cl after another, the first as it arrives from the gas, changing the number of ligands already lost"], "slab": "The slab was cut from the bulk crystal, with 4 atomic layers. The lowest 2 are held at the bulk's places. Here its cell has 64 Ru, Ti and 4 Cl in all, on 1.01 nm², which makes 0.99 of the added species per nm².", "definition": "A binding energy is the energy that takes one electron out of that atom's core shell, with the other electrons relaxed and the nuclei held, as in the main line of an X-ray photoelectron spectrum (XPS). It counts from the Fermi level. For a shift from a gas, the clean face's work function is added. A shift is this line less the other, so that a positive one is a higher binding energy. Its initial-state part is the change in the depth of the shell's Kohn–Sham level without a hole, and its final-state part is the rest, which is negative where the hole is better screened. Satellites, multiplets and vibrations are left out.", "method": "Plane-wave PAW DFT in VASP 6.6.1, in r²SCAN, RPBE and PBEsol, all on that one structure, with a cutoff of 450 eV, real-space projectors, Gaussian smearing of 0.15 eV, a shifted 3×3 mesh, and the Coulomb kernel cut off across the vacuum. The PAW files are Ru, Ti_sv and Cl_GW. Each energy is the difference of two self-consistent total energies, with and without the hole (ΔSCF). The hole is spherical and has no spin, and the rest of the core is frozen. The runs have no spin. The electron goes to the Fermi level. Our own classical correction, for a charge and its mirror image with the calculated dipole, takes out the repulsion of the hole's periodic images. Charges are Bader's, from critic2, and count the hole's own. They're only a rough guide to a shift, since a hole makes its atom's basin swell, and the border between two atoms of one element moves easily. So a species' gain of Bader electrons overstates what the hole draws from the slab, most of all where its atom is bonded to the surface. A bond here is a distance within about 0.4 Å of the sum of two covalent radii.", "scale": "The calculation gives only differences, so each functional is made to match one measured line of each element, which no shift depends on: Ti 2p3/2 at 453.8 eV from the Fermi level in titanium (as given by the X-Ray Data Booklet); Cl 2p3/2 at 207.39 eV in HCl gas (as given by Beach, 1985); Ru 3d5/2 at 280 eV from the Fermi level in ruthenium (as given by the X-Ray Data Booklet).", "known_errors": "Our lab check was on faces of metals, clean and with atoms or small molecules. r²SCAN missed 19 measured shifts of the substrate's own top atoms by 0.07 eV on average, or 20% of their mean size (RPBE by 0.06 eV and PBEsol by 0.06 eV), and by 0.1 at most, and had the right sign in 15 of the 15 of 0.2 eV or more. It missed 34 binding energies by 0.20 eV on average, or 0.05% (RPBE by 0.26 eV and PBEsol by 0.27 eV), and by 0.7 at most. In a change of those from one species or surface to another it missed by 0.29 eV, or 23% of the changes' mean size. That met our own marks. It had no case like this one, with such a species on this sort of substrate, so these values' errors may be larger. A transition metal's own line in a compound is less sure: r²SCAN missed 6 measured shifts of Ti, Cr, Fe and Co between gases by 0.45 eV on average, or 18% (HSE06 by 0.30 eV). The scale of Ti is set in a metallic crystal, and carries over to other materials less well. On such scales r²SCAN's binding energies of gases were off from measurements by -0.1 to +0.1 eV for Sn, -1.2 to -0.3 eV for Ti, -1.1 to -0.3 eV for Cr, +0.3 to +0.4 eV for Fe and +0.2 to +0.9 eV for Co (at most 0.3%), and no other element was tested. A distance between such a line and another element's has that error too, and shifts between like compounds should be surer. On the molecules by which we chose the PAW files, r²SCAN's shifts differed on average from those of all-electron PySCF, whose whole core relaxes, by 0.09 eV for Ti (3%; 3 molecules; 0.10 eV in the final-state part alone), 0.09 eV for Cl (3%; 7 molecules; 0.03 eV in the final-state part alone) and 0.34 eV for Ru (5%; 3 molecules; 0.07 eV in the final-state part alone). In tests on Al, Cu or Ru, a line moved by 0.02 eV on average and 0.07 at most with the holes twice as far apart, at the same coverage (6 holes, in PBEsol); by 0.01 eV on average and 0.02 at most with a finer k-mesh (6 holes, in PBEsol); by 0.04 eV on average and 0.14 at most with a cutoff of 600 eV and exact projectors (6 holes, in r²SCAN). At the top of a tall species the holes' distance moved one by 0.11 eV. No thicker slab of a metal was tested. No shift of a surface species from a free molecule was checked against measurements, and such a one also has the error of the face's vacuum level. The lines are for this coverage, and include the field of the species in the other cells. In three PBEsol tests outside metals, a quarter of the coverage moved a line by 0.14 to 0.37 eV, or 14 to 27% of the species' change to the vacuum level. A line also depends on its structure: bonds 0.02 Å shorter moved one molecule's Hf 4f by 0.22 eV.", "substrate": {"about": "Its own lines are of a hole in a supercell of 96 atoms of the bulk crystal, at the slab's calculated lattice. The scales' crystals have lattices of their own, so even a pure metal's line can differ a little from the one that sets its scale.", "binding_energy_eV": {"Ru 3d5/2": {"r²SCAN": 279.99, "RPBE": 280.0, "PBEsol": 279.99}}, "clean_face's_work_function_eV": {"r²SCAN": 5.05, "RPBE": 4.87, "PBEsol": 5.17}, "work_function_with_the_species_in_r²SCAN_eV": 4.74}, "lines": [{"line": "Ti 2p3/2", "atom": "Ti1", "which_is": "Ti in Cl2Ti, bonded to 2 Cl, and to 4 Ru of the surface", "atoms_like_it_with_itself": 1, "bond_lengths_ang": {"Cl": [2.33, 2.34], "surface Ru": [2.36, 2.39, 2.97, 3.0]}, "height_over_the_clean_face's_outermost_heavy_atom_ang": 1.9, "doubt": "So cases with and without spin compare poorly.", "binding_energy_eV": {"RPBE": 454.24, "PBEsol": 454.23}, "shifts": [{"from": "free TiCl4's Ti bonded to 4 Cl", "eV": {"RPBE": -5.49, "PBEsol": -5.15}, "initial-state_part_in_r²SCAN_eV": -2.18, "final-state_part_in_r²SCAN_eV": -3.47}], "in_r²SCAN": {"bader_charge_without_and_with_the_hole_e": [1.45, 1.1], "species'_gain_of_bader_electrons_with_the_hole": 1.26, "correction_for_the_hole's_images_already_included_eV": 0.0}}, {"line": "Cl 2p3/2", "atom": "Cl2", "which_is": "Cl, bonded to 3 Ru of the surface", "atoms_like_it_with_itself": 2, "bond_lengths_ang": {"surface Ru": [2.47, 2.48, 2.49]}, "height_over_the_clean_face's_outermost_heavy_atom_ang": 1.9, "binding_energy_eV": {"r²SCAN": 198.85, "RPBE": 198.92, "PBEsol": 198.98}, "shifts": [{"from": "free TiCl4's Cl bonded to Ti", "eV": {"r²SCAN": -2.13, "RPBE": -2.12, "PBEsol": -1.88}, "initial-state_part_in_r²SCAN_eV": 0.68, "final-state_part_in_r²SCAN_eV": -2.81}], "in_r²SCAN": {"bader_charge_without_and_with_the_hole_e": [-0.47, -0.03], "species'_gain_of_bader_electrons_with_the_hole": 0.62, "correction_for_the_hole's_images_already_included_eV": -0.01}}, {"line": "Cl 2p3/2", "atom": "Cl3", "which_is": "Cl in Cl2Ti, bonded to Ti, and to Ru of the surface", "atoms_like_it_with_itself": 2, "bond_lengths_ang": {"Ti": [2.34], "surface Ru": [2.52]}, "height_over_the_clean_face's_outermost_heavy_atom_ang": 2.6, "binding_energy_eV": {"r²SCAN": 198.66, "RPBE": 198.69, "PBEsol": 198.7}, "shifts": [{"from": "free TiCl4's Cl bonded to Ti", "eV": {"r²SCAN": -2.32, "RPBE": -2.36, "PBEsol": -2.16}, "initial-state_part_in_r²SCAN_eV": 0.05, "final-state_part_in_r²SCAN_eV": -2.37}], "in_r²SCAN": {"bader_charge_without_and_with_the_hole_e": [-0.61, -0.04], "species'_gain_of_bader_electrons_with_the_hole": 0.65, "correction_for_the_hole's_images_already_included_eV": -0.02}}, {"line": "Ru 3d5/2", "atom": "Ru4", "which_is": "surface Ru bonded to 9 Ru, and to Cl and Ti of the species", "atoms_like_it_with_itself": 2, "bond_lengths_ang": {"Ru": "2.61 to 2.75", "species Cl": [2.51], "species Ti": [2.97]}, "height_over_the_clean_face's_outermost_heavy_atom_ang": 0.1, "binding_energy_eV": {"r²SCAN": 279.74, "RPBE": 279.75, "PBEsol": 279.78}, "shifts": [{"from": "the substrate's own line", "eV": {"r²SCAN": -0.26, "RPBE": -0.24, "PBEsol": -0.21}, "initial-state_part_in_r²SCAN_eV": -0.2, "final-state_part_in_r²SCAN_eV": -0.06}], "in_r²SCAN": {"bader_charge_without_and_with_the_hole_e": [0.07, -0.21], "correction_for_the_hole's_images_already_included_eV": 0.0}}, {"line": "Ru 3d5/2", "atom": "Ru5", "which_is": "surface Ru bonded to 9 Ru, and to Ti of the species", "atoms_like_it_with_itself": 2, "bond_lengths_ang": {"Ru": "2.57 to 2.85", "species Ti": [2.36]}, "height_over_the_clean_face's_outermost_heavy_atom_ang": 0.0, "binding_energy_eV": {"r²SCAN": 279.61, "RPBE": 279.62, "PBEsol": 279.62}, "shifts": [{"from": "the substrate's own line", "eV": {"r²SCAN": -0.39, "RPBE": -0.38, "PBEsol": -0.37}, "initial-state_part_in_r²SCAN_eV": -0.47, "final-state_part_in_r²SCAN_eV": 0.08}], "in_r²SCAN": {"bader_charge_without_and_with_the_hole_e": [-0.3, -0.56], "correction_for_the_hole's_images_already_included_eV": 0.0}}, {"line": "Ru 3d5/2", "atom": "Ru6", "which_is": "surface Ru bonded to 9 Ru, and to Cl of the species", "atoms_like_it_with_itself": 6, "bond_lengths_ang": {"Ru": "2.57 to 2.75", "species Cl": [2.48]}, "height_over_the_clean_face's_outermost_heavy_atom_ang": 0.0, "binding_energy_eV": {"r²SCAN": 279.72, "RPBE": 279.74, "PBEsol": 279.77}, "shifts": [{"from": "the substrate's own line", "eV": {"r²SCAN": -0.27, "RPBE": -0.25, "PBEsol": -0.23}, "initial-state_part_in_r²SCAN_eV": -0.21, "final-state_part_in_r²SCAN_eV": -0.06}], "in_r²SCAN": {"bader_charge_without_and_with_the_hole_e": [0.1, -0.19], "range_of_the_like_atoms'_initial-state_shifts_from_this_one_eV": [-0.05, 0.03], "correction_for_the_hole's_images_already_included_eV": 0.0}}], "agreement_of_the_functionals": {"shifts_whose_sign_they_agree_on": 6, "shifts_whose_sign_they_disagree_on": 0, "their_mean_span": "0.18 eV, or 10% of the shifts' mean size"}, "clean_face's_top_atoms'_binding_energies_in_r²SCAN_eV": ["Ru bonded to 9 Ru, 0.0 Å deep: 279.65", "Ru bonded to 12 Ru, 2.0 Å deep: 280.16"], "structure": {"about": "In Å, with z along the outward normal. The atoms with lines are numbered, and the rest of the species and the slab's nearest atoms follow.", "cell_ang": [[10.788, 0.0, 0.0], [-5.394, 9.343, 0.0], [0.0, 0.0, 19.0]], "atoms": ["Ti1 0.00 0.00 0.00", "Cl2 1.31 6.20 0.02", "Cl3 -0.01 -2.25 0.67", "Ru4 -0.01 2.33 -1.84", "Ru5 1.40 -0.04 -1.91", "Ru6 2.64 7.01 -1.91", "Cl -2.77 3.92 0.01", "Cl 0.14 2.23 0.67", "Ru -1.45 -0.02 -1.89", "Ru -4.08 4.65 -1.92", "Ru -1.42 4.66 -1.92", "Ru 1.33 4.67 -1.91", "Ru -0.03 7.00 -1.91", "Ru -2.75 2.32 -1.91", "Ru -0.03 -2.35 -1.86", "Ru 1.31 -1.58 -3.97", "Ru 1.31 7.79 -3.96", "Ru 4.02 7.78 -3.96", "Ru 2.67 0.78 -4.01", "Ru 2.67 5.43 -3.97", "Ru 4.00 0.00 -1.92", "Ru 1.31 3.09 -3.95", "Ru 2.68 -2.31 -1.92", "Ru -1.37 3.09 -3.95", "Ru -0.04 0.77 -3.97", "Ru 2.69 2.32 -1.93", "Ru 1.32 9.36 -1.92", "Ru 4.01 4.62 -1.93"]}, "run_times": ["the ground state of a slab in VASP, in PBEsol and then RPBE and then r²SCAN (69 atoms): 1,797 s on 16 vCPUs (AMD EPYC).", "a core hole of a slab in VASP, in PBEsol and then RPBE and then r²SCAN, 6 runs (69 atoms): 1,260 to 3,624 s each on 16 vCPUs (AMD EPYC, Intel Xeon)."]}